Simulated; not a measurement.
{"formula": "CoO(SO4)", "space_group": "C2/c", "property": "phonon spectrum", "method": {"name": "harmonic phonons by finite displacements in r²SCAN+U", "program": "Our DFT code for the forces and phonopy 4.13 for the interpolation, with our own scripts for the force constants and sums", "known_error": "In our tests of r²SCAN, 11 of 136 crystals with a measured structure had an imaginary mode, and in 7 crystals whose lowest mode was at 20i to 73i cm⁻¹, VASP's lay within 9 cm⁻¹ of it."}, "notes": ["The force constants are from frozen waves at 6 distinct wavevectors, on a superlattice that is at least 10 Å across.", "The electrons are smeared by 0.15 eV, which weakens any anomaly that comes from the Fermi surface.", "The zone's boundary is listed only where a wave doubles the cell.", "r²SCAN can invent an imaginary mode in a magnetic metal: in our test it gave a stable ferromagnet (hcp Co) a large one, in two programs.", "The k-points can move a metal's low modes far: in our tests a denser mesh raised one by half in one metal, and made a large imaginary one real in another.", "The dispersion's lines are in the reciprocal axes of the conventional cell, and run from Γ up to the wave that doubles the primitive cell. A point with * is interpolated, which is least sure for the lowest branches, and can make a real mode imaginary.", "A negative frequency is an imaginary one.", "Wavevectors q are in the reciprocal axes of the conventional cell. After ≡ comes the shortest equivalent one.", "The remaining notes are on the crystal's structure and ground state.", "In our tests on oxides, the gap in r²SCAN with a U missed measured ones by 0.5 eV on average, and was about as often too wide as too narrow.", "r²SCAN+U can choose the wrong magnetic order, or give one to a crystal that really has none."], "caution": "Some of these results are doubtful; see the notes after them.", "structure": {"cell": {"a": 6.743, "b": 7.872, "c": 6.551, "beta": 113.26}, "sites": [["Co", "4a", 0, 0, 0], ["S", "4e", 0, 0.3285, 0.25], ["O", "4e", 0, 0.921, 0.25], ["O", "8f", 0.1042, 0.2172, 0.1339], ["O", "8f", 0.1704, 0.432, 0.4088]], "relaxed_in": "r²SCAN+U (U = 2.3 eV on Co)", "starting_structure": "a calculated one from the Alexandria database"}, "values": {"has_imaginary_modes": null, "most_imaginary_frequency_cm-1": null, "most_imaginary_at": null, "highest_frequency_cm-1": null, "optical_frequencies_at_gamma_cm-1": null, "frequencies_at_zone_boundary_cm-1": null, "dispersion_cm-1": null, "density_of_states": null, "mean_frequency_cm-1": null, "zero_point_energy_meV_per_atom": null, "vibrational_entropy_J_per_K_mol_atoms": null, "isochoric_heat_capacity_J_per_K_mol_atoms": null}, "ground_state": {"method": "r²SCAN+U", "program": "our DFT code", "energy_above_hull_meV_per_atom": 207, "magnetic_order": "antiferromagnetic"}, "notes_on_the_results": {"notes": ["The imaginary modes weren't calculated again with more k-points, although too few can make one where the bands are steep.", "There are imaginary modes at 3 of the 6 wavevectors that were calculated. The lowest calculated mode is 422i cm⁻¹ at Γ. It has 99% of its kinetic energy on O, and moves the atoms mostly along c. O moves furthest. So the crystal, as calculated, would distort at 0 K. But the noise in the force constants is put at 0.27 eV/Å², far above the usual. With a Hubbard U that can mean that the slightest shifts rearrange the electrons, so that the forces aren't proportional to them. The size of that frequency then means little.", "The sums over the modes don't count as values, since they need every mode to be real. With every imaginary mode, which is 2.4% of all, taken as a real one of the same size, the sums over the zone give a mean frequency of 461 cm⁻¹, a zero-point energy of 85.7 meV per atom, and at 298 K an entropy of 16.8 and a heat capacity of 16.9 J/(K·mol of atoms). The lowest gap in the spectrum runs from 612 to 622 cm⁻¹.", "With a Hubbard U, so large an imaginary mode, beside unusually noisy force constants, may mean that the electrons' calculated state is itself unstable, or nearly so, to an order of charges or orbitals that its cell or symmetry leaves out. It then doesn't show that the real crystal distorts. So none of its frequencies counts as a value.", "It's calculated as a metal, without LO–TO splitting, so if the real crystal has a gap, the top of each band of modes may be too low.", "The forces are those of its calculated antiferromagnetic order at 0 K.", "The remaining notes are on the crystal's structure and ground state.", "Against the structure on which the magnetic orders were first compared, the lowest one's relaxation strains the crystal by up to 1.1%."]}, "run_times": {"this_property": ["Our DFT code, r²SCAN+U single point, 107 runs (spin-polarised): from 16 s (28 atoms, 128 k-points) to 4.3 min (56 atoms, 64 k-points) on 16 vCPUs, summing to 2.8 h.", "phonopy, phonon spectrum and thermal properties from given force constants (14 atoms): 2 s on 4 vCPUs (Intel Xeon).", "phonopy, phonon density of states from given force constants (14 atoms): 1 s on 4 vCPUs (Intel Xeon).", "phonopy, phonon dispersion from given force constants (14 atoms): 2 s on 4 vCPUs (Intel Xeon).", "Together these used 45 vCPU-hours."]}}